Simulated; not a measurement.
{"formula": "Pd2Pt2Cu3", "space_group": "C2/m", "property": "plasma frequency and Fermi velocity", "method": {"name": "r²SCAN", "program": "The DFT code and BoltzTraP2 26.3.1", "known_error": "In our tests on 28 metals, its plasma frequencies missed the measured ones by 13% in the median and were mostly too high, most of all in the magnets Fe and FeSn, at 1.7 and 2.6 times the measured."}, "notes": ["BoltzTraP2 interpolated the bands from 1614 irreducible k-points. The sums over the Fermi surface are at 300 K, without spin–orbit coupling. The plasma frequency is Drude's, unscreened. All electrons are taken to have one mean free path λ, which isn't calculated. Correlations that make electrons heavier are left out."], "values": {"plasma_frequency_eV": 4.25, "rms_fermi_velocity_1e5_m_per_s": 3.42, "resistivity_times_mean_free_path_1e-16_ohm_m2": 11.1, "lowest_plasma_frequency_eV": 3.82, "highest_plasma_frequency_eV": 4.47, "resistivity_times_mean_free_path_along_best_axis_1e-16_ohm_m2": 9.1, "resistivity_times_mean_free_path_along_worst_axis_1e-16_ohm_m2": 13.9}, "structure": {"cell": {"a": 8.516, "b": 3.84, "c": 5.888, "beta": 97.35}, "sites": [["Pd", "4i", 0.1449, 0, 0.4215], ["Pt", "4i", 0.4317, 0, 0.2656], ["Cu", "2a", 0, 0, 0], ["Cu", "4i", 0.2784, 0, 0.8613]], "relaxed_in": "r²SCAN", "starting_structure": "a calculated one from the Alexandria database"}, "ground_state": {"method": "r²SCAN", "program": "dft", "energy_above_hull_meV_per_atom": 35, "magnetic_order": "none"}, "notes_on_the_results": {"notes": ["The plasma frequency is 4.47 eV along b, 4.43 at 16° from the normal to the ab plane and 3.82 at 16° from a, with a root mean square of 4.25. On their own k-mesh, these sums have 0.81 states per eV and atom at the Fermi level.", "The resistivity times λ is 9.10 × 10⁻¹⁶ Ω m² along b, 11.2 at 17° from the normal to the ab plane and 13.9 at 17° from a, with a harmonic mean of 11.1."]}, "run_times": {"this_property": ["r²SCAN single point with band energies, 6 runs (7 atoms, 480 k-points): from 10 s (bands at 807 k-points) to 17 s (bands at 578 k-points) on 16 vCPUs (AMD EPYC), summing to 79 s.", "BoltzTraP2, band interpolation and Boltzmann transport, 3 runs (7 atoms, 6 bands): from 7 s (216 irreducible k-points) to 18 s (1,614 irreducible k-points) on 4 vCPUs (Intel Xeon), summing to 34 s.", "Together these used 23 vCPU-minutes."]}}